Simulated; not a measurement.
{"formula": "Li2NbF6", "space_group": "P-31m", "property": "electronic permittivity and Born charges", "method": {"name": "HSE06 perturbation theory, with the ions held, on the structure from r²SCAN, in its magnetic order and averaged over that order's domains", "program": "dft", "known_error": "In our tests of HSE06 on 15 magnetic insulators, beside four in which it gave no value or didn't finish, the electronic permittivity was typically 6% from the measured one, and no crystal's mean error was much over 10%, except in two compounds of Eu, whose values were 20 and 51% too high, but no tested crystal had a moment on a 4d or 5d metal."}, "notes": ["The indices and the reflectance, at normal incidence, hold well below the gap and above the vibrations, and the polarisability is by Clausius and Mossotti's relation. A single permittivity is a mean over directions, and the single index and the reflectance follow from the mean electronic permittivity. The principal indices are listed lowest first, and the birefringence is their spread.", "Tensors have x along a and y in the plane of a and b, and a Born tensor is that of the atom at its site's listed position, with a row for each direction of the field.", "The structure's stability wasn't tested in HSE06.", "The remaining notes are on the crystal's structure and ground state.", "r²SCAN can choose the wrong magnetic order, or give one to a crystal that really has none."], "caution": "Some of these results are doubtful; see the notes after them.", "values": {"electronic_permittivity": 2.29, "refractive_index": 1.51, "principal_refractive_indices": [1.51, 1.51, 1.52], "birefringence": 0.01, "reflectance_below_the_gap": 0.042, "electronic_polarisability_Å3_per_formula_unit": 6.95, "electronic_permittivity_tensor": [[2.28, 0, 0], [0, 2.28, 0], [0, 0, 2.31]], "born_charges_e": [{"site": "Li", "mean": 1.21, "tensor": [[1.18, 0, 0], [0, 1.18, 0], [0, 0, 1.28]]}, {"site": "Nb", "mean": 4.44, "tensor": [[4.39, 0, 0], [0, 4.39, 0], [0, 0, 4.55]]}, {"site": "F", "mean": -1.15, "tensor": [[-1.53, 0, 0.64], [0, -0.72, 0], [0.61, 0, -1.19]]}]}, "structure": {"cell": {"a": 4.914, "c": 4.628}, "sites": [["Li", "2c", "1/3", "2/3", 0], ["Nb", "1b", 0, 0, 0.5], ["F", "6k", 0.3251, 0, 0.2429]], "relaxed_in": "r²SCAN", "starting_structure": "a measured one from the Crystallography Open Database"}, "ground_state": {"method": "r²SCAN", "program": "dft", "energy_above_hull_meV_per_atom": 2, "magnetic_order": "antiferromagnetic", "kind_of_order_is_decided_in_this_method": false}, "notes_on_the_results": {"notes": ["Where the gap without exact exchange is narrow or closed, as it is here, HSE06's electronic permittivity can be far off.", "The remaining notes are on the crystal's structure and ground state.", "The magnetic order is undecided, since the lowest states are too close to rank with confidence.", "In its magnetic order, a distortion strains the crystal by up to 1.5% and shifts atoms by up to 0.02 Å, which is averaged out in the structure that is given.", "Without a U, the gap in r²SCAN of a compound with moments on an open d shell can be several times too narrow."]}, "run_times": {"this_property": ["HSE06 single point (36 atoms, 36 k-points, spin-polarised): 98 s on 16 vCPUs (AMD EPYC).", "HSE06 DFPT permittivity and Born charges with their ground state (36 atoms, 36 k-points, further k-points of its own for the field's response, spin-polarised): 14 min on 32 vCPUs (AMD EPYC).", "Together these used 7.8 vCPU-hours."]}}